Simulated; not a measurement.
{"formula": "Pt5Al2Si", "space_group": "Pbam", "property": "Bader charges", "method": {"name": "r²SCAN, with Bader's analysis of the density", "program": "our DFT code", "known_error": "In our tests on over 100 crystals, our DFT code's and VASP's mean charges of an element differed by 0.01 e in the median, and by about 0.3 e at most, in perchlorates, where our DFT code's match a calculation with all the electrons."}, "notes": ["Sites are numbered by element in the order of the structure's list, and are given only where an element's atoms differ by 0.05 e or more.", "A Bader charge is not an oxidation state: in a salt it's usually smaller, and in an alloy it also counts how the atoms share the space.", "Our own script averages the atoms' charges, and gives any maximum of the density on a bond between two like atoms of a non-metal or metalloid to those atoms.", "Electrons between the atoms, as in an electride, count as an atom's unless the density has a maximum there.", "The values leave out spin–orbit coupling."], "values": {"mean_charges_e": {"Pt": -1.18, "Al": 2.16, "Si": 1.6}, "charges_of_unlike_sites_e": {"Pt1": -1.0, "Pt2": -1.28, "Pt3": -1.18}, "mean_basin_volumes_Å3": {"Pt": 19.6, "Al": 5.1, "Si": 7.8}}, "structure": {"cell": {"a": 5.465, "b": 10.671, "c": 3.981}, "sites": [["Pt", "2a", 0, 0, 0], ["Pt", "4g", 0.0791, 0.2783, 0], ["Pt", "4h", 0.1936, 0.5964, 0.5], ["Al", "4h", 0.1519, 0.8504, 0.5], ["Si", "2c", 0, 0.5, 0]], "relaxed_in": "r²SCAN", "starting_structure": "a calculated one from the Alexandria database"}, "ground_state": {"method": "r²SCAN", "program": "our DFT code", "energy_above_hull_meV_per_atom": 100, "magnetic_order": "none"}, "run_times": {"this_property": ["Our DFT code, r²SCAN single point with Bader charges (16 atoms, 378 k-points): 37 s on 16 vCPUs (Intel Xeon)."]}}